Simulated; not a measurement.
{"material": "amorphous SiO₂/largely crystalline HfO₂ with an oxide layer of 50% Al and 50% Ra", "family": "dipole layers between amorphous silica and largely crystalline hafnia", "design": {"dopant": "Ra", "codopant": "Al", "share": 50}, "added_cations_1e14_per_cm2": {"Al": 3.63, "Ra": 3.63}, "method": "Learned potentials made this structure. NEP89 quenched the two films, and PET-MAD relaxed them, and then, with every mass set to 25 u, melted the middle of the stack at 5000 K, held it at 3200 K for 4.5 ps, cooled it to 1400 K in 9 ps and then to 100 K, and relaxed it. r²SCAN at 500 eV (PAW, Γ point, dipole correction) then relaxed it for up to 12 steps, towards 0.12 eV/Å. Atoms tagged 0 stayed where the potentials put them, and those tagged 2 moved as one body. The undoped stacks' and crystalline oxides' values were calculated beforehand in the DFT code, with the same PAW files. A threshold shift is the vacuum step of a blank, which is the same stack with a layer of HfO₂, less this stack's.", "check_against_measurements": "This method missed its check: for six elements, differences between mean shifts were 0.32 V off, where 0.25 was allowed and predicting no change gives 0.44. That supports a large change's direction, and not its size. The other quantities are unchecked. Measured with Al alone, in other stacks: +40 mV for each 10¹⁴/cm² (Suarez-Segovia et al., IEEE Electron Device Letters), and +0.12 V for 0.56 nm of its oxide (Zheng et al., IEEE Transactions on Electron Devices, 2022). No measured shift was compared for Ra.", "limits": "There is no silicon channel, gate metal or fixed charge, and the layer was put at the interface by hand. The potentials have no explicit long-range electrostatics. PET-MAD's energies favour large dipoles more than r²SCAN's do, so it probably exaggerates differences between layers. The slab's free faces can set its gap. The melt's height is fixed by an assumed volume for each oxide, which the added thickness mostly repeats.", "note": "This is one small glass. Its step scatters from glass to glass by 0.6 to 1.2 V, depending on the layer, so only the mean of many is a prediction. A state's shares are as the DFT code divides it among the atoms, and another division would give other shares.", "zero_of_the_shifts": "The blank only adds HfO₂ to HfO₂, which should shift nothing, yet its vacuum step lies 0.26 ± 0.05 V from that of the stack with no layer, for an unknown cause. So the zero of these shifts is unsure by about that much, and those from the blank were mostly more negative than the measured ones.", "threshold_shift_of_all_cells_V": {"mean": -0.494, "standard_error": 0.077, "cells": 127, "mean_from_the_stack_with_no_layer": -0.227}, "r2SCAN": {"vacuum_step_hafnia_less_silica_eV": -1.471, "slab_gap_eV": 4.166, "highest_filled_state_shares": {"Si": 0.01, "O": 0.92, "Hf": 0.0, "Ra": 0.04, "Al": 0.03}, "lowest_empty_state_shares": {"Si": 0.0, "O": 0.39, "Hf": 0.6, "Ra": 0.0, "Al": 0.0}, "threshold_shift_V": -0.446, "largest_force_left_eV_per_angstrom": 0.083, "dopants": {"Al": {"effective_coordination_number": 3.74, "oxygen_bond_angstrom": 1.757, "share_of_its_oxygens_on_Si": 0.57, "share_of_its_oxygens_on_Hf": 0.29}, "Ra": {"effective_coordination_number": 5.6, "oxygen_bond_angstrom": 2.857, "share_of_its_oxygens_on_Si": 0.22, "share_of_its_oxygens_on_Hf": 0.67}}, "Si_O_Si_bridges": 44, "oxygens_on_one_Si": 8, "O_O_bonds": 0}, "structure_from_the_learned_potentials": {"cell_angstrom": [10.5, 10.5, 29.0], "elements": "Si Si O O Si O Si O O O O O Si O O O Si O O O O Si O O Si O O O O O Si O O O O O O Si O O Si O O O Si O O O O O O Si O Si O O O Si O Si Si O Si Si Si Si Si O Si O Si O O O O Hf O Hf O O Hf O O Hf Hf Hf O Hf Hf O Hf O O O O O O O O Hf Hf O O O Hf Hf O Hf O O O O O Hf O O Hf Hf O O O Hf O O O O O Hf O O O Hf Hf O O O O Hf Hf Hf O O O O Ra Al O O O O Ra O O Ra Al O Al O O Al Ra O", "tags": "111011001010100101001111001110011000111011100111001000000111101000000110222122221111121121111222212122212212221121122211112111211122212211212121111111111111111111", "positions_angstrom": [[9.686, 7.19, 11.511], [0.264, 4.207, 11.576], [9.417, 7.521, 9.938], [8.092, 8.083, 7.601], [0.187, 2.705, 8.925], [8.525, 7.707, 12.483], [3.524, 4.917, 7.626], [3.116, 3.634, 6.682], [1.85, 9.509, 10.114], [4.098, 6.416, 5.134], [4.506, 3.07, 11.185], [0.769, 2.7, 5.705], [1.476, 9.239, 11.669], [2.774, 8.664, 6.104], [2.64, 6.227, 7.267], [7.393, 1.454, 9.726], [5.498, 5.743, 5.767], [0.343, 3.963, 9.97], [1.29, 6.825, 5.179], [4.812, 10.078, 5.698], [4.2, 8.495, 9.995], [4.802, 3.515, 9.672], [1.422, 4.287, 12.727], [10.216, 2.624, 12.154], [6.309, 0.128, 5.893], [5.06, 5.32, 7.273], [5.427, 7.738, 12.132], [3.758, 7.348, 14.387], [3.547, 4.427, 9.161], [6.863, 2.955, 7.336], [2.055, 2.389, 6.661], [5.052, 2.173, 8.803], [2.864, 8.996, 12.516], [10.346, 6.828, 7.52], [1.585, 2.335, 8.22], [8.13, 5.674, 8.614], [0.661, 0.086, 12.157], [7.217, 0.483, 11.034], [4.005, 0.478, 10.61], [6.619, 6.899, 5.71], [10.108, 1.114, 11.386], [10.252, 1.412, 9.808], [6.245, 7.063, 9.652], [3.594, 10.123, 8.134], [2.75, 7.057, 5.873], [7.297, 5.625, 11.449], [6.159, 4.338, 9.596], [6.665, 9.521, 10.55], [6.418, 1.572, 5.133], [9.166, 7.465, 5.279], [6.296, 1.052, 12.184], [3.431, 10.082, 6.527], [10.021, 4.987, 5.768], [7.791, 7.989, 5.993], [2.642, 0.963, 6.163], [6.151, 4.342, 5.159], [6.517, 0.387, 7.478], [4.214, 8.345, 13.241], [0.579, 7.937, 11.898], [3.374, 9.836, 9.669], [3.63, 1.758, 11.52], [9.66, 3.036, 7.688], [7.02, 5.642, 9.856], [9.029, 7.041, 8.44], [10.364, 6.546, 5.909], [6.956, 3.012, 5.703], [6.589, 1.735, 8.363], [8.534, 3.008, 5.306], [9.867, 3.431, 6.114], [9.946, 5.58, 11.773], [5.678, 8.262, 10.518], [7.341, 9.453, 5.44], [5.952, 7.427, 23.86], [8.344, 9.176, 21.853], [3.145, 0.426, 23.808], [5.916, 4.262, 18.071], [5.623, 2.176, 22.05], [9.761, 0.422, 22.339], [5.952, 0.427, 23.861], [3.095, 9.177, 21.851], [0.301, 7.6, 18.296], [9.304, 9.113, 18.168], [1.378, 9.535, 18.727], [3.009, 2.37, 19.667], [0.154, 3.736, 18.532], [7.096, 9.176, 23.438], [1.052, 7.385, 16.526], [7.947, 2.232, 19.81], [4.51, 7.426, 22.334], [7.271, 5.691, 17.782], [3.104, 8.981, 19.681], [1.972, 4.26, 19.197], [3.959, 1.96, 18.008], [5.623, 5.676, 22.048], [3.094, 2.177, 21.852], [0.703, 0.423, 23.864], [3.094, 5.679, 21.852], [0.42, 3.652, 16.54], [8.393, 3.927, 23.813], [8.217, 5.866, 19.63], [1.848, 5.673, 23.439], [5.952, 3.927, 23.862], [0.373, 9.175, 22.051], [3.734, 1.466, 13.116], [7.097, 5.675, 23.439], [1.848, 2.174, 23.439], [9.559, 7.49, 20.211], [7.097, 2.175, 23.439], [0.702, 3.924, 23.867], [3.143, 3.926, 23.807], [4.33, 7.443, 20.223], [9.902, 5.701, 18.314], [8.344, 2.177, 21.854], [5.351, 0.5, 18.476], [1.155, 1.887, 19.062], [3.144, 7.426, 23.81], [9.76, 7.424, 22.339], [4.511, 3.927, 22.335], [3.95, 0.426, 20.161], [9.504, 3.828, 20.208], [6.496, 3.736, 16.245], [3.361, 5.709, 19.686], [0.372, 5.674, 22.052], [8.834, 2.31, 15.231], [9.138, 2.173, 18.154], [7.04, 7.539, 19.573], [0.372, 2.174, 22.054], [7.204, 1.823, 16.265], [4.339, 3.905, 20.16], [4.178, 9.354, 18.022], [0.704, 7.424, 23.864], [1.849, 9.173, 23.438], [9.76, 3.924, 22.34], [0.218, 0.608, 16.486], [8.393, 7.426, 23.813], [8.393, 0.425, 23.811], [6.501, 2.249, 18.289], [8.083, 9.149, 19.827], [4.512, 0.428, 22.336], [10.414, 0.405, 18.418], [5.622, 9.177, 22.048], [9.394, 0.465, 20.212], [8.344, 5.678, 21.854], [7.048, 4.135, 19.814], [8.626, 5.041, 15.253], [7.029, 6.816, 12.721], [4.3, 5.512, 17.889], [6.728, 10.437, 17.125], [8.715, 0.37, 11.636], [6.825, 0.316, 19.909], [2.583, 5.367, 15.62], [1.347, 1.966, 14.54], [2.082, 2.105, 11.345], [6.038, 7.877, 16.504], [5.31, 0.778, 13.562], [4.98, 9.579, 13.934], [0.023, 2.145, 15.658], [5.837, 1.394, 15.036], [6.783, 6.5, 14.374], [1.567, 2.523, 12.962], [2.359, 9.982, 15.59], [1.966, 7.159, 19.355]]}, "structure_after_r2SCAN": {"cell_angstrom": [10.5, 10.5, 29.0], "elements": "Si Si O O Si O Si O O O O O Si O O O Si O O O O Si O O Si O O O O O Si O O O O O O Si O O Si O O O Si O O O O O O Si O Si O O O Si O Si Si O Si Si Si Si Si O Si O Si O O O O Hf O Hf O O Hf O O Hf Hf Hf O Hf Hf O Hf O O O O O O O O Hf Hf O O O Hf Hf O Hf O O O O O Hf O O Hf Hf O O O Hf O O O O O Hf O O O Hf Hf O O O O Hf Hf Hf O O O O Ra Al O O O O Ra O O Ra Al O Al O O Al Ra O", "tags": "111011001010100101001111001110011000111011100111001000000111101000000110222122221111121121111222212122212212221121122211112111211122212211212121111111111111111111", "positions_angstrom": [[9.742, 7.11, 11.512], [0.31, 4.116, 11.602], [9.461, 7.47, 9.938], [8.092, 8.083, 7.601], [0.18, 2.683, 8.934], [8.609, 7.708, 12.464], [3.524, 4.917, 7.626], [3.116, 3.634, 6.682], [1.841, 9.445, 10.089], [4.098, 6.416, 5.134], [4.463, 3.058, 11.142], [0.769, 2.7, 5.705], [1.478, 9.192, 11.653], [2.774, 8.664, 6.104], [2.64, 6.227, 7.267], [7.376, 1.457, 9.726], [5.498, 5.743, 5.767], [0.341, 3.934, 9.976], [1.29, 6.825, 5.179], [4.812, 10.078, 5.698], [4.208, 8.464, 9.995], [4.811, 3.525, 9.651], [1.539, 4.172, 12.679], [10.197, 2.593, 12.137], [6.309, 0.128, 5.893], [5.06, 5.32, 7.273], [5.47, 7.829, 12.17], [3.819, 7.382, 14.399], [3.559, 4.451, 9.161], [6.863, 2.955, 7.336], [2.055, 2.389, 6.661], [5.045, 2.181, 8.778], [2.866, 8.994, 12.515], [10.346, 6.828, 7.52], [1.585, 2.335, 8.22], [8.13, 5.674, 8.614], [0.623, 0.017, 12.111], [7.19, 0.458, 11.013], [3.993, 0.436, 10.573], [6.619, 6.899, 5.71], [10.088, 1.101, 11.383], [10.212, 1.381, 9.789], [6.209, 7.037, 9.64], [3.594, 10.123, 8.134], [2.75, 7.057, 5.873], [7.317, 5.679, 11.445], [6.184, 4.319, 9.626], [6.71, 9.488, 10.466], [6.418, 1.572, 5.133], [9.166, 7.465, 5.279], [6.159, 0.962, 12.098], [3.431, 10.082, 6.527], [10.021, 4.987, 5.768], [7.791, 7.989, 5.993], [2.642, 0.963, 6.163], [6.151, 4.342, 5.159], [6.517, 0.387, 7.478], [4.235, 8.412, 13.267], [0.654, 7.841, 11.88], [3.358, 9.779, 9.655], [3.575, 1.743, 11.394], [9.66, 3.036, 7.688], [7.027, 5.646, 9.861], [9.029, 7.041, 8.44], [10.364, 6.546, 5.909], [6.956, 3.012, 5.703], [6.589, 1.735, 8.363], [8.534, 3.008, 5.306], [9.867, 3.431, 6.114], [10.002, 5.508, 11.822], [5.691, 8.251, 10.524], [7.341, 9.453, 5.44], [6.043, 7.552, 23.956], [8.436, 9.301, 21.949], [3.236, 0.552, 23.903], [5.975, 4.314, 18.19], [5.714, 2.302, 22.145], [9.853, 0.548, 22.434], [6.043, 0.553, 23.956], [3.186, 9.303, 21.946], [0.406, 7.691, 18.382], [9.412, 9.215, 18.253], [1.493, 9.614, 18.775], [3.144, 2.505, 19.78], [0.302, 3.827, 18.618], [7.187, 9.301, 23.533], [1.098, 7.449, 16.601], [8.093, 2.324, 19.874], [4.601, 7.552, 22.429], [7.334, 5.757, 17.911], [3.209, 9.106, 19.758], [2.09, 4.36, 19.34], [4.184, 2.211, 18.148], [5.714, 5.801, 22.144], [3.185, 2.303, 21.947], [0.794, 0.549, 23.959], [3.185, 5.805, 21.947], [0.562, 3.712, 16.618], [8.484, 4.053, 23.908], [8.321, 5.925, 19.719], [1.939, 5.799, 23.534], [6.043, 4.053, 23.958], [0.464, 9.301, 22.146], [3.6, 1.564, 13.037], [7.188, 5.801, 23.534], [1.939, 2.3, 23.534], [9.68, 7.59, 20.314], [7.188, 2.301, 23.534], [0.793, 4.05, 23.962], [3.234, 4.052, 23.902], [4.417, 7.569, 20.33], [9.994, 5.784, 18.403], [8.435, 2.303, 21.95], [5.462, 0.631, 18.507], [1.329, 1.971, 19.152], [3.235, 7.552, 23.905], [9.851, 7.55, 22.434], [4.602, 4.053, 22.43], [4.07, 0.559, 20.244], [9.634, 3.959, 20.309], [6.458, 3.872, 16.33], [3.468, 5.836, 19.745], [0.463, 5.8, 22.147], [8.883, 2.443, 15.358], [9.345, 2.297, 18.304], [7.166, 7.617, 19.693], [0.463, 2.3, 22.149], [7.131, 1.985, 16.157], [4.47, 4.053, 20.275], [4.269, 9.47, 18.116], [0.795, 7.55, 23.959], [1.94, 9.299, 23.533], [9.851, 4.05, 22.435], [0.291, 0.7, 16.588], [8.484, 7.552, 23.909], [8.485, 0.55, 23.907], [6.715, 2.331, 18.31], [8.219, 9.211, 19.918], [4.603, 0.553, 22.431], [10.55, 0.509, 18.512], [5.714, 9.303, 22.143], [9.517, 0.564, 20.318], [8.435, 5.804, 21.949], [7.162, 4.194, 19.924], [8.737, 5.236, 15.58], [7.117, 6.84, 12.758], [4.379, 5.604, 17.962], [6.578, 10.619, 16.946], [8.669, 0.4, 11.661], [6.959, 0.364, 19.88], [2.676, 5.27, 15.516], [1.331, 1.98, 14.548], [2.018, 2.034, 11.24], [6.001, 7.9, 16.525], [5.205, 0.875, 13.524], [4.874, 9.709, 13.991], [0.084, 2.215, 15.73], [5.837, 1.755, 14.798], [6.902, 6.602, 14.415], [1.76, 2.41, 12.974], [2.282, 9.794, 15.669], [2.078, 7.272, 19.428]]}, "run_times": ["melt and quench of 2 cells with the learned potential PET-MAD, 64 runs (162 atoms): 1,942 to 4,843 s each on 4 vCPUs (AMD EPYC, Intel Xeon).", "r²SCAN relaxation, 128 runs (162 atoms): 213 to 3,487 s each on 16 vCPUs (AMD EPYC, Intel Xeon).", "HSE06 single point, 4 runs (162 atoms): 489 to 642 s each on 16 vCPUs (AMD EPYC)."]}